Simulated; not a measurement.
{"formula": "Y2TiMoO8", "space_group": "I-4", "property": "refractive index and optical absorption", "method": {"name": "r²SCAN by independent particles, moved to HSE06's gap, without excitons, local fields, phonons or spin–orbit coupling", "program": "dft", "known_error": "In our tests on 54 crystals with direct gaps over 1.2 eV, it missed the refractive index measured below the gap by 3% on average, while Abbe numbers were about a quarter too high, and absorption near the edge was often only half the measured."}, "notes": ["The onsets share the error of HSE06's gap. In our tests on 25 oxides of early transition metals to which it gave 2 to 4 eV, HSE06 missed the measured gap, mostly an edge of absorption, by 0.4 eV on average, and was usually too wide.", "Coordinates of k are in the reciprocal axes of the conventional cell.", "The remaining notes are on the crystal's structure and ground state.", "The gap in r²SCAN is typically 20 to 30% too narrow, by our tests."], "structure": {"cell": {"a": 5.138, "c": 11.02}, "sites": [["Y", "2a", 0, 0, 0], ["Y", "2c", 0, 0.5, 0.25], ["Ti", "2b", 0, 0, 0.5], ["Mo", "2d", 0, 0.5, 0.75], ["O", "8g", 0.1613, 0.2517, 0.834], ["O", "8g", 0.1695, 0.7467, 0.4114]], "relaxed_in": "r²SCAN", "starting_structure": "a guess, made by putting other elements into another crystal's structure, and relaxing or resizing it with learned potentials"}, "values": {"refractive_index_at_long_wavelengths": 2.15, "electronic_permittivity": 4.64, "refractive_index_at_589_nm": 2.22, "refractive_index_at_589_nm_by_polarisation": {"across c": 2.25, "along c": 2.14}, "birefringence_at_long_wavelengths": 0.099, "birefringence_at_589_nm": 0.112, "abbe_number": 25, "onset_of_direct_absorption_at_1_per_μm_eV": 3.91, "onset_above_band_gap_eV": 0.1, "onset_of_direct_absorption_at_10_per_μm_eV": 4.12, "direct_absorption_at_589_nm_per_μm": 0, "efficiency_of_an_ideal_solar_cell_0.5_μm_thick_by_direct_absorption_percent": 0.1}, "ground_state": {"method": "r²SCAN", "program": "dft", "energy_above_hull_meV_per_atom": 0, "magnetic_order": "none"}, "notes_on_the_results": {"notes": ["Every transition is moved up by 1.06 eV, which makes the least direct gap 3.89 eV, as in HSE06. The band gap in HSE06 is 3.82 eV, and without phonons nothing is absorbed between the two.", "The transition across r²SCAN's least direct gap, at the zone-boundary point k = (0, 0, 1), is weak: its Kane energy 2|p|²/m is 0.26 eV, as a mean over polarisations (0.39 across c and 0.00 along c). That is summed over the 2 transitions within about 0.03 eV of the lowest. The first transition at that point whose mean Kane energy is 1 eV or more lies 2.59 eV higher.", "Some polarisation reaches 1 per μm at 3.90 eV, and at 4.09 eV all of them do, a spread of 0.19 eV. By axis, it is first reached at 3.90 eV across c and 4.09 eV along c.", "Up to 11 eV, the mean ε₂, smoothed, has peaks of 2.2 at 5.1 eV, 5.9 at 6.6 eV and 6.5 at 9.3 eV."]}, "run_times": {"this_property": ["HSE06 single point with band energies (12 atoms, 75 k-points, bands at 5 k-points): 33 s on 16 vCPUs (AMD EPYC).", "r²SCAN single point with independent-particle optics, 2 runs (12 atoms, 128 k-points): 18 s (1 k-point for the optics, 39 empty bands) and 2.0 min (54 empty bands) on 4 vCPUs (AMD EPYC).", "Together these used 18 vCPU-minutes."]}}